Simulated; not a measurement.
{"material": "Pm-3m Ni₃Ge(111) on Cmcm Hf₃AlN(010)", "family": "joints between two conductors", "design": {"substrate": "Hf3AlN", "film": "Ni3Ge", "fit": 1}, "method": "One abrupt interface between two stoichiometric slabs in vacuum, at 0 K, with the film strained to the substrate. Indices are on the axes of each space group's standard setting. Each crystal was relaxed beforehand in r²SCAN+rVV10 in VASP. The learned potential PET-MAD ranked its faces and endings, and with D3 chose the arrangement, and but for magnetic metals and some other magnets set the film's thinning and inner displacements and each slab's far face, which DFT holds as they are. r²SCAN+rVV10 in our DFT code (PAW, 480 eV, dipole correction) relaxed up to 6 Å on each side of the interface, and the same atoms of each slab alone, for up to three pairs of endings. The values are those of the pair with the highest work of separation less the cost of its two cuts, which is the potential's less what the bare slabs gain in DFT.", "check_against_measurements": {"summary": "The works were compared with published values for 30 pairs. The 6 pairs of solid elements, whose values rest on estimated surface energies, were 0.27 J/m² off (root mean square), but the 24 of a metal on a carbide, nitride or boride, mostly measured as liquid drops and then raised by 28% (the median by which the solid metals' calculated surface energies exceed their liquids' measured surface tensions), were 1.3 J/m² too high on average, and their differences hardly beat predicting none (1.15 against 1.26 J/m²). The work functions of 41 faces, nearly all of elements, were 0.31 eV off, and 0.11 eV too low on average. Works between other compounds, and the distance, are unchecked. About a fifth of the library was added after this comparison: most of its magnets, ordered alloys and semimetals, every crystal of over 24 atoms, and those with Pr, Nd or a noble gas.", "properties": {"work of separation": {"bar": "missed, with an error in a change of 1.18 J/m², against a bar of 0.45 and 1.44 for predicting no change", "least_change_taken_as_resolved": "1.45 J/m²"}, "contact potential": {"bar": "missed, with an error in a change of 0.41 eV, against a bar of 0.30 and 0.82 for predicting no change", "least_change_taken_as_resolved": "0.45 eV"}}}, "warnings": ["Nothing tests how far the two crystals would react in time, or whether this interface could be grown. Other faces, endings or oxygen contents can give very different values."], "substrate": {"formula": "Hf3AlN", "space_group": "Cmcm", "lattice_lengths_A": [3.295, 11.325, 8.834], "face": "(010)", "cells_in_the_ending": 1, "outer_planes_before_relaxing": "Hf₂, Hf at 1.0 Å, N₂ at 1.5 Å, Hf at 1.9 Å", "on_the_relaxed_bare_face": "each element's outermost atom lies at a depth of 0.0 Å for Hf, 1.3 Å for N and 4.2 Å for Al", "bare_work_function_eV": 4.3}, "film": {"formula": "Ni3Ge", "space_group": "Pm-3m", "lattice_lengths_A": [3.523, 3.523, 3.523], "face": "(111)", "cells_in_the_ending": 1, "outer_planes_before_relaxing": "Ni₃Ge, Ni₃Ge at 2.0 Å", "on_the_relaxed_bare_face": "each element's outermost atom lies at a depth of 0.0 Å for Ge and 0.1 Å for Ni", "note": "The lattice lengths are the unstrained crystal's, and the bare levels the strained film's.", "bare_work_function_eV": 5.02}, "fit": "4 cells of Ni₃Ge(111) on 3 of Hf₃AlN(010), with [1-21] along [001], in 87.3 Å² and 186 atoms; the film is strained by +2.4% and −0.8% in the plane and −0.4% along its normal", "values": {"work_of_separation_J_per_m2": 4.39, "shortest_distance_across_A": 2.44, "contact_potential_eV": 0.72}, "standard_errors": {}, "definitions": {"work_of_separation_J_per_m2": "The energy to part the interface into two relaxed slabs, with the film still strained.", "shortest_distance_across_A": "The shortest distance between an atom of the substrate and one of the film.", "contact_potential_eV": "The film's work function less the substrate's, on the bare faces that join."}, "search": ["the learned potential PET-MAD, with D3's dispersion, relaxed 30 placings of 3 pairs of endings, and has a work of separation of 4.53 J/m² for this one", "Hf₃AlN ends, before relaxing and in one cell of its face, in Hf₂, Hf at 1.0 Å, N₂ at 1.5 Å, Hf at 1.9 Å", "Ni₃Ge ends, before relaxing and in one cell of its face, in Ni₃Ge, Ni₃Ge at 2.0 Å"], "other_endings": ["in the same DFT with Hf₃AlN ending in Al, Hf₂ at 1.4 Å, Hf at 2.4 Å, N₂ at 2.9 Å (the cut goes through a plane of Al₂, and leaves it partly filled, with Al), which ranks 0.26 J/m² behind: contact potential +0.21 eV and work of separation 4.03 J/m², with a bare work function of 4.81 eV for Hf₃AlN and Ni–Al nearest across (its joined cell's furthest atom, of Ge, moved 2.59 Å; less sure, for a rearranged joined cell)", "in the same DFT with Hf₃AlN ending in Al₂, Hf₂ at 1.4 Å, Hf at 2.4 Å, N₂ at 2.9 Å, which ranks 1.09 J/m² behind: contact potential +0.96 eV and work of separation 3.30 J/m², with a bare work function of 4.06 eV for Hf₃AlN and Ni–Al nearest across (its joined cell's furthest atom, of Ni, moved 0.95 Å)"], "bonding": "shortest distance across 2.44 Å (Ni–Hf, the film's atom first); contacts within 1.17 times their covalent radii and 0.7 Å of both atoms' shortest: Ni–Hf 26.3 per nm² at 2.44–3.13 Å, Ge–Hf 9.2 per nm² at 2.64–3.20 Å", "structure": {"cell_A": [[0.0, 8.834, 0.0], [-9.884, 0.0, 0.0], [0.0, 0.0, 43.2]], "symbols": "Al Al Hf Hf Hf N N Hf Hf Hf Al Al Hf Hf Hf N N Hf Hf Hf Al Al Hf Hf Hf N N Hf Hf Hf Al Al Hf Hf Hf N N Hf Hf Hf Al Al Hf Hf Hf N N Hf Hf Hf Al Al Hf Hf Hf N N Hf Hf Hf Al Al Hf Hf Hf N N Hf Hf Hf Al Al Hf Hf Hf N N Hf Hf Hf Al Al Hf Hf Hf N N Hf Hf Hf Ni Ni Ni Ge Ni Ni Ni Ge Ni Ni Ni Ge Ni Ni Ni Ge Ni Ni Ni Ge Ni Ni Ni Ge Ni Ni Ni Ge Ni Ni Ni Ge Ni Ni Ni Ge Ni Ni Ni Ge Ni Ni Ni Ge Ni Ni Ni Ge Ni Ni Ni Ge Ni Ni Ni Ge Ni Ni Ni Ge Ni Ni Ni Ge Ni Ni Ni Ge Ni Ni Ni Ge Ni Ni Ni Ge Ni Ni Ni Ge Ni Ni Ni Ge Ni Ni Ni Ge Ni Ni Ni Ge Ni Ni Ni Ge", "substrate_atoms": 90, "positions_from_the_learned_potential_A": [[-6.59, 6.62, 7.61], [-4.95, 2.21, 7.86], [-4.95, 8.41, 9.14], [-4.94, 4.84, 9.14], [-6.59, 2.21, 10.14], [-6.59, 8.81, 10.57], [-6.59, 4.43, 10.57], [-3.29, 6.63, 11.11], [-4.94, 0.36, 12.05], [-4.94, 4.06, 12.05], [-4.94, 6.63, 13.39], [-3.29, 2.21, 13.46], [-6.59, 8.46, 14.81], [-6.59, 4.79, 14.81], [-4.94, 2.21, 15.77], [-4.94, 0.0, 16.26], [-4.94, 4.42, 16.26], [-4.94, 6.63, 16.75], [-3.29, 0.37, 17.72], [-3.29, 4.05, 17.72], [-6.59, 6.65, 19.02], [-4.95, 2.21, 19.06], [-4.95, 8.37, 20.55], [-4.95, 4.88, 20.49], [-6.59, 2.2, 21.28], [-6.59, 0.02, 21.99], [-6.59, 4.4, 21.92], [-3.26, 6.6, 22.66], [-4.92, 0.57, 23.37], [-4.92, 3.88, 23.28], [-3.3, 6.62, 7.61], [-1.65, 2.21, 7.86], [-1.65, 8.41, 9.14], [-1.65, 4.84, 9.14], [-3.3, 2.21, 10.14], [-3.3, 8.81, 10.57], [-3.3, 4.43, 10.57], [-9.88, 6.63, 11.11], [-1.65, 0.36, 12.05], [-1.65, 4.06, 12.05], [-1.65, 6.63, 13.39], [-0.0, 2.21, 13.46], [-3.29, 8.46, 14.81], [-3.29, 4.79, 14.81], [-1.65, 2.21, 15.77], [-1.65, 0.0, 16.26], [-1.65, 4.42, 16.26], [-1.65, 6.63, 16.75], [-0.0, 0.37, 17.72], [-0.0, 4.05, 17.72], [-3.31, 6.64, 19.02], [-1.65, 2.2, 19.05], [-1.65, 8.38, 20.51], [-1.65, 4.88, 20.46], [-3.3, 2.2, 21.26], [-3.28, 0.01, 21.97], [-3.3, 4.41, 21.88], [-0.03, 6.6, 22.65], [-1.64, 0.61, 23.33], [-1.65, 3.9, 23.24], [-0.0, 6.62, 7.61], [-8.24, 2.21, 7.86], [-8.24, 8.41, 9.14], [-8.24, 4.84, 9.14], [-0.0, 2.21, 10.14], [-0.0, 8.81, 10.57], [-0.0, 4.43, 10.57], [-6.59, 6.63, 11.11], [-8.24, 0.36, 12.05], [-8.24, 4.06, 12.05], [-8.24, 6.63, 13.39], [-6.59, 2.21, 13.46], [-9.88, 8.46, 14.81], [-9.88, 4.79, 14.81], [-8.24, 2.21, 15.77], [-8.24, 0.0, 16.26], [-8.24, 4.42, 16.26], [-8.24, 6.63, 16.75], [-6.59, 0.37, 17.72], [-6.59, 4.05, 17.72], [-9.87, 6.64, 19.02], [-8.23, 2.21, 19.06], [-8.23, 8.37, 20.54], [-8.23, 4.88, 20.49], [-9.88, 2.21, 21.26], [-0.01, 0.01, 21.96], [-9.88, 4.41, 21.88], [-6.59, 6.6, 22.74], [-8.26, 0.57, 23.36], [-8.26, 3.87, 23.29], [-2.84, 2.25, 35.48], [-4.07, 0.05, 35.49], [-5.3, 2.25, 35.47], [-6.55, 0.04, 35.59], [-7.78, 8.13, 33.5], [-6.54, 1.49, 33.5], [-5.32, 8.13, 33.51], [-4.07, 1.5, 33.51], [-5.31, 0.75, 31.5], [-6.54, 7.37, 31.5], [-2.84, 0.75, 31.5], [-4.07, 7.37, 31.49], [-2.83, 2.22, 29.51], [-4.07, 8.82, 29.46], [-5.29, 2.26, 29.53], [-6.54, 8.79, 29.51], [-7.78, 8.01, 27.45], [-6.55, 1.45, 27.68], [-5.31, 8.01, 27.46], [-4.04, 1.5, 27.58], [-5.33, 0.84, 25.75], [-4.0, 2.89, 25.39], [-2.89, 0.65, 25.53], [-4.08, 7.39, 25.36], [-7.78, 2.25, 35.48], [-9.02, 0.05, 35.49], [-0.36, 2.25, 35.47], [-1.6, 0.04, 35.59], [-2.83, 8.13, 33.5], [-1.6, 1.49, 33.5], [-0.37, 8.13, 33.51], [-9.01, 1.5, 33.51], [-0.37, 0.75, 31.5], [-1.6, 7.37, 31.5], [-7.78, 0.75, 31.5], [-9.01, 7.37, 31.49], [-7.8, 2.26, 29.53], [-9.02, 8.82, 29.46], [-0.37, 2.22, 29.51], [-1.6, 8.78, 29.49], [-2.82, 8.0, 27.42], [-1.6, 1.39, 27.54], [-0.37, 8.0, 27.41], [-9.04, 1.48, 27.57], [-0.32, 0.64, 25.51], [-9.09, 2.88, 25.43], [-7.75, 0.84, 25.73], [-8.99, 7.36, 25.33], [-5.31, 6.66, 35.48], [-6.55, 4.47, 35.49], [-7.77, 6.67, 35.47], [-9.02, 4.46, 35.59], [-0.36, 3.71, 33.5], [-9.01, 5.9, 33.5], [-7.79, 3.71, 33.51], [-6.54, 5.91, 33.51], [-7.78, 5.16, 31.5], [-9.01, 2.96, 31.5], [-5.31, 5.16, 31.5], [-6.54, 2.96, 31.49], [-5.3, 6.61, 29.47], [-6.54, 4.43, 29.44], [-7.78, 6.61, 29.47], [-9.01, 4.43, 29.47], [-0.37, 3.7, 27.47], [-9.02, 5.86, 27.39], [-7.78, 3.67, 27.39], [-6.54, 5.87, 27.41], [-7.74, 5.3, 25.3], [-6.53, 7.62, 25.22], [-5.32, 5.33, 25.29], [-6.55, 2.9, 25.4], [-0.37, 6.66, 35.48], [-1.6, 4.47, 35.49], [-2.83, 6.67, 35.47], [-4.07, 4.46, 35.59], [-5.31, 3.71, 33.5], [-4.07, 5.9, 33.5], [-2.84, 3.71, 33.51], [-1.6, 5.91, 33.51], [-2.84, 5.16, 31.5], [-4.07, 2.96, 31.5], [-0.36, 5.16, 31.5], [-1.6, 2.96, 31.49], [-0.37, 6.6, 29.45], [-1.6, 4.43, 29.47], [-2.83, 6.61, 29.46], [-4.08, 4.43, 29.47], [-5.31, 3.67, 27.37], [-4.06, 5.86, 27.4], [-2.84, 3.7, 27.46], [-1.6, 5.86, 27.31], [-2.88, 5.14, 25.23], [-1.6, 7.34, 25.05], [-0.32, 5.13, 25.22], [-1.6, 2.78, 25.64]], "relaxed_positions_A": [[-6.59, 6.62, 7.61], [-4.95, 2.21, 7.86], [-4.95, 8.41, 9.14], [-4.94, 4.84, 9.14], [-6.59, 2.21, 10.14], [-6.59, 8.81, 10.57], [-6.59, 4.43, 10.57], [-3.29, 6.63, 11.11], [-4.94, 0.36, 12.05], [-4.94, 4.06, 12.05], [-4.94, 6.63, 13.39], [-3.29, 2.21, 13.46], [-6.59, 8.46, 14.81], [-6.59, 4.79, 14.81], [-4.94, 2.21, 15.77], [-4.94, 0.0, 16.26], [-4.94, 4.42, 16.26], [-4.94, 6.63, 16.75], [-3.29, 0.37, 17.72], [-3.29, 4.05, 17.72], [-6.59, 6.64, 19.02], [-4.95, 2.21, 19.08], [-4.95, 8.38, 20.56], [-4.95, 4.87, 20.49], [-6.59, 2.2, 21.29], [-6.6, 0.0, 22.0], [-6.59, 4.41, 21.92], [-3.26, 6.6, 22.69], [-4.94, 0.58, 23.37], [-4.92, 3.88, 23.28], [-3.3, 6.62, 7.61], [-1.65, 2.21, 7.86], [-1.65, 8.41, 9.14], [-1.65, 4.84, 9.14], [-3.3, 2.21, 10.14], [-3.3, 8.81, 10.57], [-3.3, 4.43, 10.57], [-9.88, 6.63, 11.11], [-1.65, 0.36, 12.05], [-1.65, 4.06, 12.05], [-1.65, 6.63, 13.39], [0.0, 2.21, 13.46], [-3.29, 8.46, 14.81], [-3.29, 4.79, 14.81], [-1.65, 2.21, 15.77], [-1.65, 0.0, 16.26], [-1.65, 4.42, 16.26], [-1.65, 6.63, 16.75], [0.0, 0.37, 17.72], [0.0, 4.05, 17.72], [-3.3, 6.64, 19.02], [-1.65, 2.21, 19.08], [-1.65, 8.39, 20.51], [-1.65, 4.88, 20.5], [-3.3, 2.21, 21.28], [-3.28, 0.02, 21.98], [-3.3, 4.41, 21.9], [-0.04, 6.6, 22.68], [-1.65, 0.57, 23.36], [-1.65, 3.87, 23.29], [-0.0, 6.62, 7.61], [-8.24, 2.21, 7.86], [-8.24, 8.41, 9.14], [-8.24, 4.84, 9.14], [-0.0, 2.21, 10.14], [-0.0, 8.81, 10.57], [-0.0, 4.43, 10.57], [-6.59, 6.63, 11.11], [-8.24, 0.36, 12.05], [-8.24, 4.06, 12.05], [-8.24, 6.63, 13.39], [-6.59, 2.21, 13.46], [-9.88, 8.46, 14.81], [-9.88, 4.79, 14.81], [-8.24, 2.21, 15.77], [-8.24, 0.0, 16.26], [-8.24, 4.42, 16.26], [-8.24, 6.63, 16.75], [-6.59, 0.37, 17.72], [-6.59, 4.05, 17.72], [-9.88, 6.64, 19.02], [-8.23, 2.21, 19.08], [-8.24, 8.39, 20.55], [-8.23, 4.87, 20.49], [-9.88, 2.21, 21.28], [-0.02, 0.02, 21.97], [-9.89, 4.41, 21.9], [-6.6, 6.6, 22.77], [-8.25, 0.58, 23.36], [-8.26, 3.87, 23.28], [-2.83, 2.24, 35.52], [-4.06, 0.04, 35.53], [-5.29, 2.24, 35.52], [-6.54, 0.03, 35.63], [-7.77, 8.12, 33.55], [-6.53, 1.48, 33.55], [-5.31, 8.12, 33.55], [-4.06, 1.49, 33.55], [-5.3, 0.74, 31.54], [-6.53, 7.37, 31.54], [-2.83, 0.74, 31.54], [-4.06, 7.37, 31.53], [-2.82, 2.22, 29.54], [-4.05, 8.82, 29.51], [-5.28, 2.25, 29.56], [-6.53, 8.78, 29.55], [-7.77, 8.0, 27.48], [-6.54, 1.44, 27.71], [-5.29, 8.01, 27.49], [-4.04, 1.48, 27.61], [-5.32, 0.85, 25.76], [-3.96, 2.87, 25.36], [-2.88, 0.63, 25.57], [-4.09, 7.39, 25.35], [-7.77, 2.24, 35.52], [-9.01, 0.04, 35.53], [-0.35, 2.24, 35.52], [-1.59, 0.03, 35.63], [-2.82, 8.12, 33.55], [-1.59, 1.48, 33.55], [-0.36, 8.12, 33.55], [-9.0, 1.49, 33.55], [-0.36, 0.74, 31.54], [-1.59, 7.37, 31.54], [-7.77, 0.74, 31.54], [-9.0, 7.37, 31.53], [-7.79, 2.25, 29.57], [-9.01, 8.82, 29.5], [-0.36, 2.22, 29.54], [-1.59, 8.77, 29.54], [-2.81, 7.98, 27.47], [-1.59, 1.37, 27.59], [-0.36, 7.98, 27.45], [-9.02, 1.47, 27.6], [-0.31, 0.62, 25.55], [-9.12, 2.86, 25.39], [-7.74, 0.82, 25.74], [-8.95, 7.36, 25.3], [-5.3, 6.66, 35.52], [-6.54, 4.46, 35.53], [-7.76, 6.66, 35.52], [-9.01, 4.45, 35.63], [-0.35, 3.71, 33.55], [-9.0, 5.9, 33.55], [-7.78, 3.7, 33.55], [-6.53, 5.91, 33.55], [-7.77, 5.16, 31.54], [-9.0, 2.95, 31.54], [-5.3, 5.16, 31.54], [-6.53, 2.95, 31.53], [-5.3, 6.6, 29.51], [-6.53, 4.42, 29.43], [-7.77, 6.6, 29.51], [-9.0, 4.43, 29.5], [-0.35, 3.68, 27.49], [-8.99, 5.84, 27.43], [-7.78, 3.63, 27.4], [-6.53, 5.88, 27.4], [-7.74, 5.25, 25.3], [-6.52, 7.59, 25.25], [-5.3, 5.3, 25.3], [-6.56, 2.87, 25.38], [-0.36, 6.66, 35.52], [-1.59, 4.46, 35.53], [-2.82, 6.66, 35.52], [-4.06, 4.45, 35.63], [-5.3, 3.71, 33.55], [-4.06, 5.9, 33.55], [-2.83, 3.7, 33.55], [-1.59, 5.91, 33.55], [-2.83, 5.16, 31.54], [-4.06, 2.95, 31.54], [-0.35, 5.16, 31.54], [-1.59, 2.95, 31.53], [-0.36, 6.59, 29.49], [-1.59, 4.43, 29.5], [-2.82, 6.59, 29.49], [-4.07, 4.42, 29.5], [-5.3, 3.63, 27.38], [-4.07, 5.84, 27.44], [-2.84, 3.68, 27.48], [-1.59, 5.85, 27.31], [-2.87, 5.17, 25.24], [-1.59, 7.34, 25.1], [-0.3, 5.15, 25.23], [-1.59, 2.76, 25.69]], "largest_force_eV_per_A": 0.018}, "run_times": ["structure search with the learned potential PET-MAD and D3 (186 atoms): 346 s on 16 vCPUs (AMD EPYC).", "r²SCAN+rVV10 relaxation of a slab in our DFT code, 7 runs (90 to 186 atoms): 104 to 1,243 s each on 16 vCPUs (Intel Xeon).", "r²SCAN+rVV10 single point of a slab in our DFT code, 3 runs (186 atoms): 497 to 769 s each on 60 vCPUs (AMD EPYC, Intel Xeon).", "r²SCAN+rVV10 single point of a slab in our DFT code, 4 runs (90 to 96 atoms): 203 to 433 s each on 16 vCPUs (Intel Xeon)."]}